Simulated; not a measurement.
{"formula": "Fr2ScBr5", "space_group": "P4/mmm", "property": "spin–orbit splittings at the band edges", "method": {"name": "r²SCAN with spin–orbit coupling", "program": "dft", "known_error": "In our tests on 11 semiconductors with no atom heavier than tellurium, r²SCAN's split-off energies were typically 5% under the measured ones (in Carrier and Wei, arXiv:cond-mat/0403409), while its gaps are usually too narrow, and its spin splittings have had only one test against measurement (Sakano et al., arXiv:1205.3005)."}, "notes": ["The bands, and so the gap, were made self-consistent with spin–orbit coupling, with no atom moved.", "The crystal has an inversion, which with time reversal keeps every level twofold, so no band's spins are split.", "The remaining notes are on the crystal's structure and ground state.", "Nearly all the compounds of Fr from which the hull is built are copies of like elements' compounds, so a missing competing phase is likelier than usual.", "The gap of a halide in r²SCAN+rVV10 is typically 25 to 35% too narrow, by our tests."], "values": {"r²SCAN_gap_without_the_coupling_eV": 3.12, "r²SCAN_gap_with_the_coupling_eV": 3.08, "valence_top_at": "Z", "conduction_bottom_at": "X", "valence_spin_splitting_meV": 0, "valence_spin_splitting_coefficient_α_eV_Å": 0, "conduction_spin_splitting_meV": 0, "conduction_spin_splitting_coefficient_α_eV_Å": 0}, "structure": {"cell": {"a": 7.763, "c": 5.34}, "sites": [["Fr", "2e", 0, 0.5, 0.5], ["Sc", "1a", 0, 0, 0], ["Br", "1b", 0, 0, 0.5], ["Br", "4j", 0.2394, 0.2394, 0]], "relaxed_in": "r²SCAN+rVV10", "starting_structure": "a guess, made by putting other elements into another crystal's structure, with its cell estimated from like compounds, by learned potentials and a fit to DFT's volumes"}, "ground_state": {"method": "r²SCAN+rVV10", "program": "dft", "energy_above_hull_meV_per_atom": 36, "magnetic_order": "none"}, "notes_on_the_results": {"notes": ["Without the coupling, neither edge is a threefold level that lies clear of the other bands, so no split-off energy is given."]}, "run_times": {"this_property": ["r²SCAN single point, 2 runs (8 atoms): 11 s (45 k-points) and 20 s (175 k-points) on 4 vCPUs (Intel Xeon).", "r²SCAN single point with band energies, 2 runs (8 atoms, 45 k-points): 18 s (bands at 16 k-points) and 26 s (bands at 40 k-points) on 4 vCPUs (Intel Xeon).", "r²SCAN+SOC single point with band energies (8 atoms, 45 k-points, with a search for the band edges over many further k-points): 1.8 min on 16 vCPUs (Intel Xeon).", "Together these used 34 vCPU-minutes."]}}